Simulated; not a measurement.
{"material": "amorphous Hf₅₁La₃₇Zr₁₂ oxynitride with 46% N", "family": "amorphous high-κ oxides", "design": {"base": "Hf", "second": "Zr", "second_percent": 12, "third": "La", "third_percent": 37, "fourth": null, "fourth_percent": 0, "nitrogen": 46}, "nominal_atomic_percent": {"Hf": 20.6, "La": 14.95, "N": 27.42, "O": 32.19, "Zr": 4.85}, "method": "One cell of this glass, which learned potentials quenched from the melt and DFT then relaxed. One cell's values scatter about the glass's. Springs kept the hot anions from pairing. So fast a quench leaves more disorder than a real glass has, and the composition may really crystallise or unmix. VASP then calculated the cells in r²SCAN+rVV10 at one k-point, without spin. A cell counts as relaxed if no force is over 0.15 eV/Å. A learned potential proposes how the ions follow a strain or a field, and directions in which it slides are pinned. That can leave one cell's modulus a fifth too high. The moduli are Voigt's averages, an upper bound. Neighbours are counted within 1.32 times the cation's usual distance to its three nearest anions, and their means are over the cations. The mean bond length averages each kind of bond's median. The formation energy is from the elements' crystals and molecules, whose runs had their own cutoff and k-meshes, with no correction. The electrons' responses are plain r²SCAN's. The spectrum is of independent electrons on a finer mesh, with the empty bands raised by HSE06's shift. Tauc's line is fitted where α is 30,000 to 200,000 per cm, and no gap is given where it ends well below the cells' lowest transitions. The index is at 633 nm, from ε∞ in a finite field, with that spectrum's dispersion.", "check_against_measurements": {"summary": "Against measurements on dense films and bulk glasses of oxides and oxynitrides, this method's mean error, and its root-mean-square error in a change, were: density 1% low and 5% (45 cases); Young's modulus 18% low and 21% (29 cases); index 1% high and 3% (34 cases); dielectric constant κ 3% low and 37% (76 cases); Tauc gap 13% low and 23% (31 cases, and 1 with no value). Over amorphous materials of all sorts, they were 1% high and 2% for 50 bond lengths, and 1% high and 13% for 53 coordination numbers. No formation energy or thermal conductivity was compared.", "properties": {"density": {"bar": "met", "least_change_taken_as_resolved": "12%"}, "Young's modulus": {"bar": "missed, with an error in a change of 21% (23% among films), against a bar of 11% and 64% for predicting no change", "least_change_taken_as_resolved": "26%"}, "refractive index": {"bar": "missed, with an error in a change of 4.1% among films, against a bar of 3.5% and 19% for predicting no change", "least_change_taken_as_resolved": "7%"}, "dielectric constant κ": {"bar": "missed, with an error in a change of 37% (45% among films), against a bar of 15% and 90% for predicting no change", "least_change_taken_as_resolved": "57%"}, "Tauc gap": {"bar": "missed, with an error in a change of 23%, against a bar of 9% and 39% for predicting no change", "least_change_taken_as_resolved": "26%"}, "mean bond length": {"bar": "missed, with an error in a change of 2.7% among films, against a bar of 2% and 22% for predicting no change", "least_change_taken_as_resolved": "4%"}, "mean coordination number": {"bar": "missed, with an error in a change of 13% (15% among films), against a bar of 10% and 69% for predicting no change", "least_change_taken_as_resolved": "17%"}}}, "known_limit": "In the comparison with measurements, five of nine films with much La or Zr had a calculated κ of 1.6 to 1.8 times the measured one, though two of LaLuO₃ had a third too little. So a rise in κ that comes from adding either may not be real.", "atoms_in_the_cell": {"Hf": 21, "La": 15, "N": 27, "O": 32, "Zr": 4}, "density_g_per_cm3": 7.796, "youngs_modulus_gpa": 103.024, "mean_coordination": 5.825, "mean_bond_length_angstrom": 2.299, "formation_energy_ev_per_atom": -2.745, "static_dielectric_constant": 23.088, "refractive_index": 2.397, "tauc_gap_ev": 3.02, "bulk_modulus_gpa": 91.916, "shear_modulus_gpa": 39.227, "electronic_dielectric_constant": 5.373, "hse06_gap_between_levels_at_gamma_ev": 2.983, "failures": [], "structure_from_the_learned_potential": {"cubic_cell_side_angstrom": 11.49, "positions_angstrom": {"Hf": [[8.934, 5.041, 4.118], [4.405, 11.487, 8.211], [3.734, 6.091, 9.809], [10.047, 6.742, 9.787], [2.172, 10.102, 6.22], [1.395, 7.869, 8.568], [2.102, 1.944, 6.623], [3.874, 7.161, 5.316], [6.909, 7.228, 3.165], [1.385, 6.375, 0.398], [2.4, 0.161, 10.532], [10.159, 0.477, 11.263], [2.22, 9.392, 2.969], [3.998, 6.997, 1.94], [4.606, 8.407, 8.041], [2.113, 5.012, 7.226], [8.785, 2.952, 9.873], [4.567, 3.278, 8.868], [7.839, 10.192, 1.934], [8.648, 9.323, 10.295], [3.188, 3.668, 0.774]], "La": [[4.653, 3.895, 4.578], [4.957, 11.289, 3.967], [7.084, 5.503, 7.11], [1.319, 1.406, 2.41], [7.838, 1.754, 3.805], [6.696, 5.797, 11.266], [5.979, 1.114, 11.311], [10.075, 4.399, 1.054], [10.463, 7.304, 6.08], [10.879, 10.689, 8.181], [10.627, 8.289, 1.942], [1.099, 5.161, 3.532], [7.239, 9.265, 5.919], [0.784, 2.926, 10.038], [7.747, 0.984, 7.42]], "N": [[5.558, 7.549, 6.47], [2.455, 5.627, 5.306], [10.266, 4.758, 5.707], [2.2, 7.429, 10.37], [5.707, 1.52, 8.678], [10.303, 4.297, 9.954], [10.879, 6.599, 0.288], [9.633, 1.25, 5.588], [4.914, 6.423, 3.674], [3.891, 5.651, 0.425], [1.217, 4.326, 0.716], [4.308, 10.855, 10.386], [10.638, 8.663, 9.342], [2.432, 1.657, 0.307], [3.166, 9.038, 4.74], [5.53, 5.035, 9.031], [2.938, 9.679, 8.06], [3.575, 3.343, 6.887], [8.237, 7.372, 10.429], [0.645, 3.236, 7.331], [9.466, 10.175, 0.531], [1.862, 7.283, 2.255], [9.935, 3.346, 3.384], [0.408, 6.119, 8.028], [9.131, 6.282, 7.821], [3.163, 6.83, 7.804], [0.37, 10.126, 3.394]], "O": [[9.637, 9.628, 5.936], [5.467, 2.004, 3.904], [5.109, 7.778, 9.919], [6.883, 0.116, 5.506], [0.75, 0.088, 6.241], [6.549, 0.281, 2.091], [2.574, 1.192, 8.785], [7.281, 4.096, 4.962], [7.944, 3.877, 11.438], [8.423, 3.366, 7.961], [8.263, 1.221, 10.961], [5.772, 10.108, 7.721], [8.016, 6.93, 4.911], [10.269, 1.492, 9.413], [0.452, 11.208, 10.453], [8.578, 10.601, 8.679], [3.776, 9.059, 1.476], [2.733, 4.338, 9.386], [7.864, 5.6, 2.368], [3.526, 0.288, 6.289], [2.911, 11.299, 2.786], [5.882, 7.567, 1.266], [0.68, 8.854, 6.794], [4.725, 3.016, 10.967], [10.56, 6.418, 3.537], [10.936, 1.879, 0.854], [6.854, 9.974, 11.485], [8.414, 8.305, 2.319], [3.122, 3.552, 2.737], [1.345, 2.391, 4.702], [6.501, 9.314, 3.642], [9.022, 11.139, 3.29]], "Zr": [[10.448, 10.965, 4.733], [10.852, 2.817, 5.239], [5.026, 9.2, 11.375], [10.372, 4.578, 7.775]]}}, "structure_relaxed_by_dft": {"cubic_cell_side_angstrom": 11.471, "positions_angstrom": {"Hf": [[8.936, 5.029, 4.092], [4.411, 11.43, 8.177], [3.833, 6.051, 9.757], [10.073, 6.882, 9.758], [2.19, 10.07, 6.159], [1.465, 7.883, 8.527], [2.103, 1.908, 6.62], [3.849, 7.148, 5.333], [6.876, 7.202, 3.186], [1.438, 6.413, 0.32], [2.345, 0.154, 10.499], [10.052, 0.492, 11.204], [2.174, 9.366, 2.936], [3.987, 6.953, 1.97], [4.688, 8.366, 8.014], [2.167, 4.994, 7.212], [8.729, 2.987, 9.842], [4.602, 3.242, 8.859], [7.733, 10.191, 2.047], [8.229, 9.439, 10.423], [3.184, 3.67, 0.744]], "La": [[4.602, 3.888, 4.57], [4.899, 11.282, 3.989], [7.162, 5.467, 7.052], [1.268, 1.406, 2.399], [7.797, 1.77, 3.865], [6.727, 5.826, 11.298], [5.891, 1.063, 11.343], [10.078, 4.438, 1.025], [10.493, 7.283, 6.053], [10.881, 10.609, 8.181], [10.534, 8.289, 1.874], [1.079, 5.136, 3.478], [7.273, 9.259, 5.891], [0.771, 2.918, 10.008], [7.763, 0.954, 7.467]], "N": [[5.59, 7.586, 6.392], [2.417, 5.602, 5.269], [10.154, 4.75, 5.748], [2.42, 7.53, 10.35], [5.706, 1.472, 8.674], [10.281, 4.298, 9.955], [10.928, 6.634, 0.252], [9.604, 1.267, 5.596], [4.892, 6.378, 3.704], [3.935, 5.635, 0.42], [1.227, 4.362, 0.68], [4.233, 10.805, 10.326], [11.03, 8.572, 9.201], [2.399, 1.671, 0.265], [3.162, 9.001, 4.677], [5.609, 4.976, 9.03], [3.003, 9.602, 7.965], [3.582, 3.309, 6.885], [8.286, 7.472, 10.506], [0.634, 3.203, 7.306], [9.3, 10.195, 0.527], [1.839, 7.265, 2.202], [10.009, 3.37, 3.391], [0.491, 6.069, 8.025], [9.144, 6.347, 7.834], [3.29, 6.731, 7.746], [0.338, 10.154, 3.347]], "O": [[9.664, 9.626, 5.994], [5.432, 1.995, 3.955], [5.252, 7.708, 9.869], [6.847, 0.127, 5.54], [0.735, 0.047, 6.241], [6.523, 0.348, 2.136], [2.52, 1.123, 8.729], [7.259, 4.077, 4.905], [7.961, 3.905, 11.448], [8.355, 3.387, 7.943], [8.149, 1.22, 10.855], [5.851, 10.073, 7.786], [8.025, 6.924, 4.902], [10.189, 1.508, 9.368], [0.386, 11.207, 10.472], [8.621, 10.535, 8.771], [3.715, 9.043, 1.505], [2.789, 4.312, 9.398], [7.843, 5.611, 2.352], [3.542, 0.266, 6.255], [2.871, 11.286, 2.765], [5.831, 7.557, 1.309], [0.785, 8.752, 6.677], [4.734, 2.985, 10.954], [10.535, 6.404, 3.515], [10.829, 1.906, 0.803], [6.614, 9.962, 0.1], [8.355, 8.293, 2.331], [3.103, 3.555, 2.703], [1.351, 2.333, 4.691], [6.449, 9.312, 3.641], [8.962, 11.07, 3.361]], "Zr": [[10.452, 10.967, 4.761], [10.851, 2.835, 5.28], [4.784, 9.104, 11.306], [10.431, 4.629, 7.808]]}}, "run_times": ["melt and quench on the learned potential PET-MAD-S 1.6 (with VASP's single points, to correct its pressure), 6 runs (99 to 104 atoms): 5,124 to 7,078 s each on 4 vCPUs (Intel Xeon).", "r²SCAN+rVV10 relaxation in VASP, 6 runs (99 to 104 atoms): 610 to 1,912 s each on 16 vCPUs (AMD EPYC, Intel Xeon).", "r²SCAN response to a field in VASP, 4 runs (99 to 104 atoms): 1,983 to 2,763 s each on 16 vCPUs (AMD EPYC, Intel Xeon).", "r²SCAN+rVV10 force constants in VASP, 4 runs (99 to 104 atoms): 779 to 1,588 s each on 16 vCPUs (AMD EPYC).", "r²SCAN+rVV10 elastic constants in VASP, 6 runs (99 to 104 atoms): 1,811 to 3,402 s each on 16 vCPUs (AMD EPYC, Intel Xeon).", "HSE06 levels in VASP, 4 runs (99 to 104 atoms): 363 to 611 s each on 16 vCPUs (AMD EPYC, Intel Xeon).", "r²SCAN optical spectrum in VASP, 4 runs (99 to 104 atoms): 866 to 1,705 s each on 16 vCPUs (AMD EPYC)."]}